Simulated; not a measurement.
{"step": "AlCl3* → AlCl2* + Cl*", "covered_by": "(EtCp)*, 4 in the cell, or 2.5 a nm²", "abbreviations": {"EtCp": "ethylcyclopentadienyl, C7H9"}, "face": "RuAl(100)", "about": "Part of a network of reactions for the thermal atomic layer deposition of RuAl on itself. The slab was cut from the crystal at rev-vdW-DF2's lattice (a = 2.993 Å), and is 8.8 Å thick, with its lowest 57% of atoms held and Al outermost. In rev-vdW-DF2 it had the lowest surface energy of 8 endings of 5 low-index faces that aren't polar, each in its smallest cell, at chemical potentials midway between those of the film's equilibria with its two neighbouring solids. In rev-vdW-DF2's tests of this slab with Cl, CO and an adatom, a finer k-mesh than the energies' moved an energy of adsorption by up to 0.02 eV (0.9%), a wider cell (where the site was the same) by 0.02 eV (0.9%), and more held layers by 0.02 eV (1.2%), where the percentages are of those energies' mean size.", "method": "Plane-wave PAW DFT in our DFT code. rev-vdW-DF2 made the structures and vibrations, from starts that learned potentials proposed, and r²SCAN+rVV10, optB88-vdW and RPBE are single points on those structures. optB88-vdW is close kin to rev-vdW-DF2, so their agreement shows little. RPBE has no dispersion, so it binds large fragments too weakly, to the slab and to each other. A star marks what is adsorbed. Energies are electronic, with no zero-point energy unless they say so. PET-MAD ran with D3 dispersion. The slab is Al72Ru54, with its lowest 72 atoms held, in a cell of 1.61 nm² by 30 Å, with a dipole correction. Its k-mesh is 2×2 shifted for structures and 3×3 for energies, which are extrapolated from a Gaussian smearing of 0.2 eV. Each energy had a search for lower electronic states. rev-vdW-DF2's also tested for a magnet, and the other methods have spin only where it found one. In a bond or a structure the slab's atoms are marked (s) and the layer's (l), and z is from the slab's highest atom under the layer alone. Atoms count as bonded within 1.22 times the sum of their covalent radii plus 0.1 Å, and hollows of different stacking aren't told apart. Wavenumbers are with the slab held still, so by the reduced mass the stretch of a bond to one of its atoms is too low, by up to about half where that atom is much the lighter. The layer is held still too, so the stretch of a heavy atom's bond to one of its light atoms can be several times too low. The layer's copies are spectators, and whatever the equation names is added to them. Every structure has that same count, which stay whole on the slab but are arranged anew, and its energy is taken against the layer alone, as its own search arranged it, which needn't be the lowest way. What is added can squeeze the spectators into the rest of a small cell, which can cost more than on a wide face at this coverage. Only a metal atom that is added, bare or in a complex, may bond to spectators, and not if one of its ligands is their like. Any other bond to one counts as another species, and so as another step. Whether such a layer would form, or last at a process's temperature, isn't tested here. Each reactant and product is at its lowest found, in a cell of its own with the whole layer. But AlCl3* was sought by landing the free molecule, so a lower form may lie behind a barrier. A path may pass through such a form, and the values still count from the given one.", "the_layer_alone_in_rev-vdW-DF2": {"copies_by_their_bonds": {"C to 1 Al": 4}}, "search": "The learned potential PET-MAD began 18 scans and 40 guesses with the bonds half made, tried tops in 64 further arrangements of the spectators, and refined the lowest.", "known_errors": ["Against 15 barriers of small molecules on Ru, Rh, Ir and NiAl, derived from measurements (three are those of functionals that match molecular beams, one of them RPBE), the mean absolute error was 0.41 eV (46% of the mean size) in rev-vdW-DF2, 0.50 (55%) in r²SCAN+rVV10, 0.35 (39%) in optB88-vdW and 0.16 (18%) in RPBE. On average rev-vdW-DF2 put the 7 from the gas 0.56 eV (77%) too low, the 5 splittings on the surface 0.29 eV (31%) too low and the 3 recombinations 0.28 eV (22%) too high. In rev-vdW-DF2, 29 differences between them of over 0.2 eV (0.87 on average) were 58% off, and 86% had the right sign. So rev-vdW-DF2 missed our pass mark (0.2 eV and 25%, with differences under 50% off and 85% right in sign). RPBE met it. Trends between faces are barely tested. No measured case had a halogen, a precursor or a large ligand, or was on Mo or a silicide.", "In all 26 whole reactions that were checked against tabulated enthalpies (of metal halides, carbonyls and RuO₄), all four methods put the way from the gaseous precursor to the film too far uphill, by a mean 1.6 to 1.9 eV a molecule (47% to 57% of the mean size). Their spread doesn't show this error, and how it's shared among the steps is unknown.", "That check is of clean faces. Among spectators only two values were checked, water's binding among O on Ru and CO's barrier to burning among O on Rh (with 0.44 of a layer, against the measured 0.5), and the mean absolute error was 0.18 eV (20% of the mean size) in rev-vdW-DF2, 0.33 (37%) in r²SCAN+rVV10, 0.18 (21%) in optB88-vdW and 0.27 (30%) in RPBE. These are too few for a pass.", "A lower arrangement may exist. A fragment that is no step's reactant has seldom had such a start.", "Of 161 random states and tops on covered faces, a search twice as long from another seed found one lower by over 0.1 eV for 29 (18%), by 1.12 eV at most, and only a higher one for 25. It found one for 1 of the 2 that had none.", "In 14 random cases with no spin in the narrower cells, VASP's r²SCAN+rVV10 gave the saddles' heights over their two ends within 0.008 eV of this program's on average (1.0% of their mean size), and 0.04 eV at worst."], "outcome": "Its barrier is unknown, which doesn't show that the step is slow. At the top that was found, a spectator had reacted or been pushed off, or an atom of the slab had left its site. That may mean that the layer leaves it no room or reacts with it, or only that the search failed.", "run_times": ["a search for a fragment's layers with the learned potential PET-MAD (302 atoms): 15,722 s on 16 vCPUs (Intel Xeon).", "anneals by molecular dynamics, and relaxations with a learned potential, and not DFT (190 atoms): 72 s on one shared H100.", "relaxations with a learned potential, and not DFT (190 atoms): 4 s on one shared H100.", "rev-vdW-DF2 relaxation of a slab in our DFT code, 4 runs (190 atoms): 545 to 1,588 s each on 16 vCPUs (AMD EPYC, Intel Xeon).", "rev-vdW-DF2 single point on a slab in our DFT code, with a search for lower electronic states, 3 runs (190 to 194 atoms): 155 to 1,295 s each on 16 vCPUs (Intel Xeon).", "a search for a fragment's poses with the learned potential PET-MAD (130 atoms): 693 s on 16 vCPUs (AMD EPYC).", "a search for a step's saddles with the learned potential PET-MAD, 2 runs (130 to 194 atoms): 1,256 to 5,426 s each on 16 vCPUs (AMD EPYC).", "a search for a fragment's poses among spectators with the learned potential PET-MAD (194 atoms): 3,567 s on 16 vCPUs (Intel Xeon).", "rev-vdW-DF2 search for a saddle and its ends in our DFT code, with the learned potential PET-MAD choosing the steps (194 atoms): 5,069 s on 16 vCPUs (Intel Xeon).", "r²SCAN+rVV10 single point on a slab in our DFT code, with a search for lower electronic states, 2 runs (190 to 194 atoms): 256 to 278 s each on 16 vCPUs (AMD EPYC).", "optB88-vdW single point on a slab in our DFT code, with a search for lower electronic states, 2 runs (190 to 194 atoms): 149 to 318 s each on 16 vCPUs (AMD EPYC, Intel Xeon).", "RPBE single point on a slab in our DFT code, with a search for lower electronic states, 2 runs (190 to 194 atoms): 164 to 309 s each on 16 vCPUs (AMD EPYC, Intel Xeon).", "rev-vdW-DF2 force constants of an adsorbate by finite differences in our DFT code (194 atoms): 1,426 s on 16 vCPUs (Intel Xeon)."]}